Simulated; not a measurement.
{"formula": "RbK2Ag3P2", "space_group": "R-3m", "property": "Bader charges", "method": {"name": "r²SCAN+rVV10, with Bader's analysis of the density", "program": "our DFT code", "known_error": "In our tests on over 100 crystals, our DFT code's and VASP's mean charges of an element differed by 0.01 e in the median, and by about 0.3 e at most, in perchlorates, where our DFT code's match a calculation with all the electrons."}, "notes": ["A Bader charge is not an oxidation state: in a salt it's usually smaller, and in an alloy it also counts how the atoms share the space.", "Our own script averages the atoms' charges, and gives any maximum of the density on a bond between two like atoms of a non-metal or metalloid to those atoms.", "The remaining notes are on the crystal's structure and ground state.", "The gap in r²SCAN+rVV10 is typically 20 to 30% too narrow, by our tests."], "values": {"mean_charges_e": {"Rb": 0.77, "K": 0.76, "Ag": -0.1, "P": -1.0}, "mean_basin_volumes_Å3": {"Rb": 29.0, "K": 21.0, "Ag": 24.4, "P": 32.6}}, "structure": {"cell": {"a": 5.901, "c": 20.834}, "sites": [["Rb", "3a", 0, 0, 0], ["K", "6c", 0, 0, 0.4069], ["Ag", "9d", 0.5, 0, 0.5], ["P", "6c", 0, 0, 0.2514]], "relaxed_in": "r²SCAN+rVV10", "starting_structure": "a calculated one, made by putting other elements into a structure from the Materials Project or the Crystallography Open Database and relaxing it with the learned potential PET-OMat"}, "ground_state": {"method": "r²SCAN+rVV10", "program": "our DFT code", "energy_above_hull_meV_per_atom": 0, "magnetic_order": "none"}, "run_times": {"this_property": ["Our DFT code, r²SCAN+rVV10 single point with Bader charges (8 atoms, 196 k-points): 24 s on 4 vCPUs (Intel Xeon)."]}}